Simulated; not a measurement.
{"formula": "TeSe2", "space_group": "C2", "property": "orbital make-up of the electronic states", "method": {"name": "r²SCAN+rVV10, with Löwdin's projections of the states", "program": "our DFT code", "known_error": "In our tests on 61 crystals, our DFT code and VASP agreed within 0.05 eV on a centre and 1 point on a share nine times in ten, but another choice of orbitals often changes a share by 10 to 60% of itself, and typically moves a centre by 0.1 eV, or by 0.3 for an early metal's d and 0.7 for a metal's p."}, "notes": ["Our DFT code projects the states on free atoms' orbitals, made orthogonal by Löwdin's method, and our own script averages over energy, so counts and shares are approximate.", "A shell's centre is the mean energy of the middle 80% of its filled states, over all its element's atoms, and its marks are the means around their 10% and 90% points. Its count includes its share of the bonds, so a formally empty shell has one too.", "Energies are from the valence-band top, and states are counted down to −17 eV. A shell may have gaps between its marks, so its centre is a mean and needn't be a level. Weight in a distant band can pull a mark far out, and the centre too.", "The shares of the highest filled and the lowest empty state are means over any states that are degenerate with them. Those within 0.3 eV can differ, since a flatter band nearby can outweigh that state.", "The rest of the states lies in shells that aren't named, such as most elements' outer s, or in no orbital, as between the atoms.", "These states are calculated without spin–orbit coupling, which would split Se 4p and Te 5p.", "The remaining notes are on the crystal's structure and ground state.", "Without spin–orbit coupling, a narrow gap in r²SCAN+rVV10 of a compound of Sb, Te, Hg or Tl can be too wide as well as too narrow."], "structure": {"cell": {"a": 7.596, "b": 4.258, "c": 5.346, "beta": 91.08}, "sites": [["Te", "2a", 0, 0, 0], ["Se", "4c", 0.1157, 0.6172, 0.6599]], "relaxed_in": "r²SCAN+rVV10", "starting_structure": "a calculated one from the Alexandria database"}, "values": {"filled_shells": {"Te 5s": {"electrons_per_atom": 1.9, "centre_eV": -11.08, "lower_mark_eV": -14.2, "upper_mark_eV": -5.9}, "Te 5p": {"electrons_per_atom": 3.8, "centre_eV": -3.05, "lower_mark_eV": -7.2, "upper_mark_eV": -0.8}, "Se 4p": {"electrons_per_atom": 4.2, "centre_eV": -3.3, "lower_mark_eV": -6.9, "upper_mark_eV": -1.0}}, "shares_within_0.3_eV_of_the_valence_band_top_percent": {"Se 4p": 63, "Te 5p": 30, "Te 5s": 3, "the rest": 5}, "shares_within_0.3_eV_of_the_conduction_band_bottom_percent": {"Se 4p": 53, "Te 5p": 34, "Te 5s": 2, "the rest": 11}, "shares_of_the_highest_filled_state_percent": {"Se 4p": 81, "Te 5p": 11, "Te 5s": 6, "the rest": 3}, "shares_of_the_lowest_empty_state_percent": {"Se 4p": 53, "Te 5p": 32, "Te 5s": 3, "the rest": 13}}, "ground_state": {"method": "r²SCAN+rVV10", "program": "our DFT code", "energy_above_hull_meV_per_atom": 0, "magnetic_order": "none"}, "notes_on_the_results": {"notes": ["The remaining notes are on the crystal's structure and ground state.", "The crystal's relaxation began in space group P1 with 3 atoms in the primitive cell, and ended within 0.03 Å of the higher symmetry of space group C2."]}, "run_times": {"this_property": ["Our DFT code, r²SCAN+rVV10 single point with density of states (3 atoms, 384 k-points, 2,475-point k-mesh for the density of states): 28 s on 16 vCPUs (AMD EPYC)."]}}